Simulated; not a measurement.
{"formula": "MgRh2SnO6", "space_group": "R3", "property": "lattice thermal conductivity", "of": {"temperature_K": 300}, "method": {"name": "the phonons' Boltzmann equation with three-phonon, four-phonon and isotope scattering, and wave-like tunnelling between branches, on forces from r²SCAN", "program": "The DFT code, phono3py 4.13 and FourPhonon 1.3, with our own scripts for the force constants", "known_error": "In our test of r²SCAN near 300 K on 44 crystals that are bonded in three dimensions, it lay typically 13% above single crystals' measured values and 50% above polycrystals', and one in ten was off by a factor of 2."}, "notes": ["The conductivity is a mean over directions, for the perfect lattice as it is at 0 K, whether or not that survives to this temperature.", "The force constants were fitted to the forces in 142 randomly displaced supercells, with Born charges found by perturbation theory with r²SCAN.", "The strongest bonds set the cubic forces' share, which says little of a loosely held atom.", "The carriers' medians are weighted by the heat that each mode carries, and that of the free path needn't be the product of the other two. These medians follow whichever modes still carry the heat, so more scattering can raise them.", "Branches are counted from the lowest at each wavevector.", "The phonons' mesh has 1,089 wavevectors, and a listed mode's share of the heat is that of all its equivalent wavevectors together. The modes nearest Γ also stand for the longer waves that the mesh misses, so their shares, and those of the lowest frequencies, depend on the mesh.", "The grains' walls are taken to scatter every phonon. The values by axis within one grain include tunnelling.", "The crystal is taken as perfectly ordered, and any mixing of its elements on one kind of site, as in a solid solution, would usually lower the conductivity, and greatly if their masses differ widely.", "An element's sites are numbered in the order in which the structure lists them.", "Wavevectors q are in the reciprocal axes of the conventional cell.", "The values leave out spin–orbit coupling.", "The remaining notes are on the crystal's structure and ground state.", "In our tests on compounds of Rh, Ir, Pd, Pt or Au with oxygen or a halogen, the gap in r²SCAN was typically 30 to 50% narrower than HSE06's, which may itself be too wide."], "structure": {"cell": {"a": 5.208, "c": 13.91}, "sites": [["Mg", "3a", 0, 0, 0], ["Rh", "3a", 0, 0, 0.2031], ["Rh", "3a", 0, 0, 0.7028], ["Sn", "3a", 0, 0, 0.5009], ["O", "9b", 0.0363, 0.6701, 0.2721], ["O", "9b", 0.0356, 0.3656, 0.7731]], "relaxed_in": "r²SCAN", "starting_structure": "a calculated one from the Alexandria database"}, "values": {"conductivity_W_per_m_K": 26, "conductivity_by_axis_W_per_m_K": {"a": 25, "b": 25, "c": 28}, "isotopically_pure_conductivity_W_per_m_K": 27, "conductivity_in_100_nm_grains_W_per_m_K": 11, "conductivity_by_axis_within_one_100_nm_grain_W_per_m_K": {"a": 11, "b": 11, "c": 11}, "frequency_below_which_heat_is_carried_in_100_nm_grains_cm-1": {"50%": 99, "90%": 214}, "percent_of_heat_by_the_lowest_three_branches_in_100_nm_grains": 81, "lattice_thermal_diffusivity_mm2_per_s": 9.3, "isochoric_heat_capacity_MJ_per_m3_K": 2.79, "heat_carriers": {"median_free_path_nm": 150, "median_speed_km_per_s": 3.5, "median_lifetime_ps": 36, "percent_of_heat_capacity_that_carries_half_the_heat": 0.8}, "frequency_below_which_heat_is_carried_cm-1": {"50%": 75, "90%": 145}, "percent_of_heat_by_frequency_cm-1": {"0 to 25": 4, "25 to 50": 29, "50 to 75": 18, "75 to 100": 22, "100 to 125": 13, "125 to 150": 5, "150 to 175": 3, "175 to 200": 1, "200 to 225": 2, "over 225": 3}, "percent_of_heat_by_branch": {"1": 40, "2": 23, "3": 28, "4": 2, "5": 1, "6": 1, "7 to 30": 5}, "modes_that_carry_the_most_heat": [{"branch": 3, "at": "q = (1/11, 0, 0)", "equivalent_wavevectors": 6, "frequency_cm-1": 47, "speed_km_per_s": 6.9, "lifetime_ps": 100, "percent_of_heat": 6.3}, {"branch": 1, "at": "q = (1/11, 0, 0)", "equivalent_wavevectors": 6, "frequency_cm-1": 24, "speed_km_per_s": 3.6, "lifetime_ps": 220, "percent_of_heat": 3.7}, {"branch": 1, "at": "q = (1/11, 0, 1/3)", "equivalent_wavevectors": 6, "frequency_cm-1": 33, "speed_km_per_s": 3.2, "lifetime_ps": 270, "percent_of_heat": 3.6}, {"branch": 3, "at": "q = (0, 0, 1/3)", "equivalent_wavevectors": 2, "frequency_cm-1": 49, "speed_km_per_s": 6.0, "lifetime_ps": 140, "percent_of_heat": 3.1}, {"branch": 1, "at": "q = (0, 1/11, 1/3)", "equivalent_wavevectors": 6, "frequency_cm-1": 33, "speed_km_per_s": 3.3, "lifetime_ps": 190, "percent_of_heat": 2.8}, {"branch": 1, "at": "q = (1/11, 1/11, 0)", "equivalent_wavevectors": 6, "frequency_cm-1": 39, "speed_km_per_s": 3.4, "lifetime_ps": 190, "percent_of_heat": 2.3}, {"branch": 2, "at": "q = (0, 1/11, 1/3)", "equivalent_wavevectors": 6, "frequency_cm-1": 39, "speed_km_per_s": 3.8, "lifetime_ps": 110, "percent_of_heat": 2.2}, {"branch": 3, "at": "q = (1/11, 0, 1/3)", "equivalent_wavevectors": 6, "frequency_cm-1": 71, "speed_km_per_s": 6.5, "lifetime_ps": 38, "percent_of_heat": 2.1}], "heat_capacity_weighted_anharmonic_linewidth_percent_of_frequency": 0.67, "cubic_forces_at_classical_thermal_displacements_percent_of_harmonic": 14, "four_phonon_percent_of_heat_carrying_phonons_scattering": 2, "tunnelling_percent_of_conductivity": 0}, "ground_state": {"method": "r²SCAN", "program": "dft", "energy_above_hull_meV_per_atom": 19, "magnetic_order": "none"}, "notes_on_the_results": {"notes": ["The conductivity would be 2% higher without four-phonon scattering, and unchanged in the relaxation-time approximation.", "Our own correction for the longest sound waves, which phono3py's mesh samples poorly, gives 13% of the conductivity.", "By the fitted force constants, the lowest optical mode at Γ is 177 cm⁻¹, moving the atoms mostly along c, with 50% of its kinetic energy on Sn and 41% on Rh (41% on Rh1); and the lowest mode of the waves that double the cell, at q = (0, 1/2, 1), is 112 cm⁻¹, with 46% of its kinetic energy on Sn, 34% on Rh (20% on Rh2 and 14% on Rh1) and 17% on O. A mode can be low because its atoms are heavy, so these shares needn't show which atom is held most loosely.", "A separate calculation of its harmonic spectrum, by frozen waves, found no imaginary mode at its own wavevectors."]}, "run_times": {"this_property": ["Drawing of randomly displaced supercells: 1 s on 4 vCPUs (Intel Xeon).", "r²SCAN single point, 76 runs: from 6 s (50 atoms, 12 k-points) to 42 s (50 atoms, 16 k-points) on 16 vCPUs, summing to 17 min.", "r²SCAN single point, 70 runs: from 10 s (30 atoms, 18 k-points) to 56 s (40 atoms, 16 k-points) on 4 vCPUs, summing to 31 min.", "r²SCAN DFPT permittivity and Born charges with their ground state (10 atoms, 5×5×5 k-mesh, further k-points of its own for the field's response): 16 s on 16 vCPUs (Intel Xeon).", "phono3py and FourPhonon, phonon Boltzmann transport with three-phonon scattering and randomly sampled four-phonon processes, after a fit of force constants to given forces (10 atoms, 1,089 three-phonon q-points): 4.0 min on 16 vCPUs (AMD EPYC).", "Together these used 7.6 vCPU-hours."]}}